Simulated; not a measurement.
{"formula": "Pd3TlH", "space_group": "Pm-3m", "property": "thermal expansion", "method": {"name": "the quasi-harmonic approximation to first order (Grüneisen's relation), by finite displacements in r²SCAN", "program": "The DFT code for the forces and stresses, with our own scripts for the phonons and their sums", "known_error": "In our test of r²SCAN on 24 metals, mostly elements, the mean coefficient near 300 K was typically 10% from the measured one, and nine in ten were within 27%."}, "notes": ["The phonons are frozen waves at 2 special wavevectors, in supercells of up to 20 atoms, with the crystal pulled and pushed by up to 0.8%.", "The modes and the stiffness are kept as at 0 K, so above 300 K a real crystal's coefficient usually rises further than these do.", "The full quasi-harmonic approximation, which lets the crystal soften as it swells, is no surer than the first order. Here the full approximation takes each frequency as a straight line in the strain. In our test on seven cubic crystals, a fifth to a third of its rise over the first-order value came from that simplification.", "In our test, a finer set of wavevectors typically moved the Grüneisen parameter of a group of modes by under 0.1, but by up to 0.4, and its mean frequency by up to 6%.", "The listed modes are at the volume of 0 K, and their Grüneisen parameters are for pressure from all sides. A single mode's is less sure than a group's, above all at a low frequency.", "Left out are defects, melting and other changes of phase, and any anharmonicity beyond the modes' shift with strain.", "A mean coefficient is over the directions, and at one temperature unless a range is named. The bulk moduli are Reuss's bound. Those at 0 and 300 K are the static lattice's at those temperatures' volumes, so they have only the softening that comes from swelling. The modes are grouped by frequency, and their Grüneisen parameters are weighted by heat capacity. Those, the thermal pressures and any compliances are at the volume of 0 K with zero-point motion, and the mean coefficient is the thermal pressure over three times the modulus there.", "Wavevectors q are in the reciprocal axes of the conventional cell.", "The vibrations are calculated without spin–orbit coupling, which can shift them with such heavy atoms."], "structure": {"cell": {"a": 4.091}, "sites": [["Pd", "3c", 0, 0.5, 0.5], ["Tl", "1a", 0, 0, 0], ["H", "1b", 0.5, 0.5, 0.5]], "relaxed_in": "r²SCAN", "starting_structure": "a calculated one from the Materials Project"}, "values": {"mean_linear_expansion_at_300_K_1e-6_per_K": 25, "mean_linear_expansion_by_temperature_1e-6_per_K": {"100 K": 15.9, "200 K": 22, "300 K": 25, "400 K": 26, "500 K": 26, "700 K": 27, "1000 K": null, "1300 K": null}, "mean_linear_expansion_from_300_to_1000_K_1e-6_per_K": null, "fully_quasi_harmonic_expansion_at_300_K_1e-6_per_K": 35, "mean_gruneisen_parameter_at_300_K": 3.78, "mean_frequency_by_third_of_the_modes_cm-1": {"lowest": 74, "middle": 120, "highest": 298}, "gruneisen_parameter_by_third_of_the_modes": {"lowest": 3.4, "middle": 3.2, "highest": 5.0}, "part_of_mean_expansion_by_third_of_the_modes_1e-6_per_K": {"lowest": 7.7, "middle": 7.2, "highest": 9.8}, "thermal_pressure_at_300_K_MPa_per_K": 10.5, "zero_point_swelling_percent_of_volume": 1.18, "volume_at_300_K_Å3_per_atom": 14.07, "density_at_300_K_g_per_cm3": 12.38, "static_bulk_modulus_GPa": 150, "bulk_modulus_at_0_K_GPa": 142, "bulk_modulus_at_300_K_GPa": 131, "heat_capacity_at_constant_pressure_at_300_K_J_per_K_mol_atoms": 25.3, "specific_heat_at_300_K_J_per_g_K": 0.241, "electrons_part_of_heat_capacity_J_per_K_mol_atoms": 0.1, "calculated_wavevectors": [{"at": "q = (1/4, 1/4, 0)", "percent_of_zone": 50.0, "modes_as_cm-1_and_gruneisen_parameter": [[41, 2.4], [56, 3.3], [89, 5.1], [89, 2.8], [96, 4.9], [102, 2.6], [104, 3.1], [113, 2.8], [135, 2.9], [149, 2.8], [154, 3.1], [165, 2.9], [345, 8.0], [376, 6.99], [398, 6.46]]}, {"at": "q = (1/2, 1/4, 1/4)", "percent_of_zone": 50.0, "modes_as_cm-1_and_gruneisen_parameter": [[69, 2.1], [70, 2.8], [74, 4.4], [76, 2.4], [84, 5.8], [88, 2.4], [100, 2.8], [117, 4.0], [144, 3.0], [145, 3.0], [155, 2.8], [180, 2.85], [382, 6.79], [401, 6.32], [419, 5.97]]}]}, "ground_state": {"method": "r²SCAN", "program": "dft", "energy_above_hull_meV_per_atom": 0, "magnetic_order": "none"}, "notes_on_the_results": {"notes": ["The wavevectors were chosen by the learned potentials PET-OMAD and PET-MAD, which give 17.4 and 28.7 × 10⁻⁶/K for the mean coefficient at 300 K, on structures that the potentials relaxed and DFT didn't. In our tests such a set typically missed a denser one's mean coefficient by 1%, and one time in ten by 4%.", "By 1000 K its mean length has changed by over 1.7%, beyond which this first-order theory isn't trusted. At face value, and if the crystal stays solid, its mean coefficients in 10⁻⁶/K are 27.2 at 1000 K, 27.3 at 1300 K and an average of 26.6 from 300 to 1000 K, none of which is counted as a result.", "No mode at these wavevectors has a negative Grüneisen parameter.", "In DFT the crystal has no imaginary mode at the wavevectors that were calculated for these numbers, near the volume that zero-point motion gives it. The electrons are smeared by 0.25 eV, which can hide an instability that comes from states near the Fermi level. The crystal is stable throughout the zone in the learned potentials PET-OMAD, PET-MAD and PET-OMat, on structures that the potentials relaxed and DFT didn't.", "A separate calculation of its harmonic spectrum, by frozen waves, found no imaginary mode at its own wavevectors."]}, "run_times": {"this_property": ["The learned potential PET-OMAD, relaxation, and quasi-harmonic phonons in supercells (5-atom unit cell): 41 s on 4 vCPUs (AMD EPYC).", "The learned potential PET-MAD, relaxation, and quasi-harmonic phonons in supercells (5-atom unit cell): 55 s on 4 vCPUs (AMD EPYC).", "The learned potential PET-OMat, relaxation, and quasi-harmonic phonons in supercells (5-atom unit cell): 32 s on 4 vCPUs (AMD EPYC).", "r²SCAN single point, 6 runs (5 atoms, 1,372 k-points): 11 to 13 s each on 4 vCPUs (Intel Xeon), summing to 70 s.", "r²SCAN single point, 12 runs (20 atoms, 96 k-points): 20 to 36 s each on 16 vCPUs (Intel Xeon), summing to 5.5 min.", "Together these used 1.7 vCPU-hours."]}}